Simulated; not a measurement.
{"material": "amorphous SiO₂/largely crystalline HfO₂ with an oxide layer of 50% Mg and 50% Sc, at 10.9×10¹⁴ cations/cm²", "family": "thinner and thicker dipole layers between amorphous silica and largely crystalline hafnia", "design": {"dopant": "Sc", "codopant": "Mg", "share": 50, "cations": 12}, "added_cations_1e14_per_cm2": {"Mg": 5.44, "Sc": 5.44}, "method": "Learned potentials made this structure. NEP89 quenched the two films, and PET-MAD relaxed them, and then, with every mass set to 25 u, melted the middle of the stack at 5000 K, held it at 3200 K for 4.5 ps, cooled it to 1400 K in 9 ps and then to 100 K, and relaxed it. r²SCAN at 500 eV (PAW, Γ point, dipole correction) then relaxed it for up to 12 steps, towards 0.12 eV/Å. Atoms tagged 0 stayed where the potentials put them, and those tagged 2 moved as one body. The undoped stacks' and crystalline oxides' values were calculated beforehand in the DFT code, with the same PAW files. A threshold shift is the vacuum step of a blank, which is the same stack with a layer of HfO₂, less this stack's. The blank's layer has as many cations as this one. What HSE06 adds to the blank is taken from a blank with eight. No cell was tested for whether bonds still join the silica to the hafnia.", "check_against_measurements": "At this dose the method failed its check. With La, Al and Y, mean shifts from the blank were 0.37 V off, where predicting no shift gives 0.29, though the three came out in the measured order. From the stack with no layer, which wasn't the check's zero, they were 0.20 V off. The measured values were interpolated or scaled from other doses, and the other elements and quantities are unchecked at this one. Measured with Mg alone, in other stacks: −0.2 V (Ritzenthaler et al., ICICDT 2015) and −0.5 V (Sato et al., VLSI Symposium 2008), both at unknown doses. Measured with Sc alone, in other stacks: −0.05 V for a whole film of its oxide, with fixed charge taken out (Adachi et al., ECS Transactions 11(4), 157, 2007).", "limits": "There is no silicon channel, gate metal or fixed charge, and the layer was put at the interface by hand. The potentials have no explicit long-range electrostatics. PET-MAD's energies favour large dipoles more than r²SCAN's do, so it probably exaggerates differences between layers. The slab's free faces can set its gap. The melt's height is fixed by an assumed volume for each oxide, which the added thickness mostly repeats.", "note": "This is one small glass. Its step scatters from glass to glass by 0.6 to 1.2 V, depending on the layer, so only the mean of many is a prediction. A state's shares are as the DFT code divides it among the atoms, and another division would give other shares.", "zero_of_the_shifts": "The blank only adds HfO₂ to HfO₂, which should shift nothing, yet its vacuum step lies 0.41 ± 0.05 V from that of the stack with no layer, for an unknown cause. So the zero of these shifts is unsure by about that much, and those from the blank were mostly more negative than the measured ones.", "threshold_shift_of_all_cells_V": {"mean": -0.558, "standard_error": 0.078, "cells": 127, "mean_from_the_stack_with_no_layer": -0.146}, "r2SCAN": {"vacuum_step_hafnia_less_silica_eV": -0.521, "slab_gap_eV": 4.484, "highest_filled_state_shares": {"O": 0.95, "Si": 0.0, "Hf": 0.04, "Sc": 0.0, "Mg": 0.01}, "lowest_empty_state_shares": {"O": 0.56, "Si": 0.08, "Hf": 0.22, "Sc": 0.06, "Mg": 0.08}, "threshold_shift_V": -1.524, "largest_force_left_eV_per_angstrom": 0.077, "dopants": {"Mg": {"effective_coordination_number": 3.86, "oxygen_bond_angstrom": 1.985, "share_of_its_oxygens_on_Si": 0.43, "share_of_its_oxygens_on_Hf": 0.52}, "Sc": {"effective_coordination_number": 4.99, "oxygen_bond_angstrom": 2.079, "share_of_its_oxygens_on_Si": 0.37, "share_of_its_oxygens_on_Hf": 0.59}}, "Si_O_Si_bridges": 42, "oxygens_on_one_Si": 12, "O_O_bonds": 0}, "structure_from_the_learned_potentials": {"cell_angstrom": [10.5, 10.5, 29.0], "elements": "O O O O Si O O Si O O O Si O O Si O O Si O O O O O O O O O O Si O Si O Si O O Si O Si O O O O Si O Si O O Si O O Si Si Si O O Si O O O O O Si Si O Si Si O Si Si Si O O O O O O O O O O Hf Hf Hf Hf Hf O Hf O O Hf Hf O O O O O O O O Hf O O O Hf Hf O Hf O O Hf Hf O Hf O O Hf O O O O O O Hf O O Hf Hf Hf O O Hf Hf Hf O Hf O O O O O O O O O Sc O Mg O O O O O Mg O O Mg Sc Mg O Mg O Mg Sc O O Sc O O Sc O Sc", "tags": "010000101011000010001100101101100111011101101010101010001111111000110110212121212221211122121222221122121221111222212111122112112111222211111221111111111111111111111111111", "positions_angstrom": [[1.927, 1.31, 7.61], [6.849, 7.01, 11.723], [3.949, 4.829, 5.839], [0.362, 1.265, 5.49], [1.901, 1.433, 5.978], [4.692, 8.739, 5.355], [3.089, 7.784, 15.218], [2.369, 4.428, 5.969], [9.024, 8.044, 12.973], [0.579, 6.617, 7.413], [0.982, 5.915, 11.907], [1.835, 7.005, 15.912], [9.398, 4.539, 7.19], [5.057, 4.369, 8.04], [8.849, 8.543, 6.035], [2.846, 0.21, 5.463], [0.891, 9.227, 12.042], [0.757, 1.27, 8.727], [10.086, 7.746, 5.314], [2.122, 8.178, 5.834], [9.46, 0.478, 12.516], [3.074, 5.293, 13.489], [7.41, 8.107, 5.402], [7.438, 3.297, 8.416], [5.056, 2.573, 9.72], [5.612, 6.641, 6.649], [4.881, 7.972, 9.588], [2.472, 8.38, 10.199], [5.364, 5.053, 6.609], [10.47, 3.523, 11.776], [2.617, 5.268, 11.982], [6.166, 9.104, 7.473], [8.04, 3.655, 6.938], [2.516, 3.73, 11.448], [0.095, 5.062, 9.533], [8.862, 8.007, 9.236], [9.86, 1.13, 7.922], [0.511, 0.192, 12.806], [6.67, 1.496, 11.373], [0.991, 2.445, 9.758], [2.357, 2.89, 5.416], [8.138, 8.963, 10.453], [7.484, 5.894, 10.732], [6.804, 4.389, 6.128], [1.294, 2.686, 11.33], [1.598, 4.3, 7.425], [4.211, 8.246, 12.279], [5.981, 8.136, 6.166], [6.968, 9.58, 12.767], [1.528, 5.65, 5.214], [5.261, 1.217, 10.591], [9.491, 1.085, 6.335], [6.02, 3.715, 9.158], [8.904, 10.156, 5.883], [3.611, 9.394, 7.661], [0.962, 7.053, 5.896], [8.823, 8.855, 15.997], [10.382, 8.004, 9.831], [8.06, 6.608, 9.386], [0.829, 10.415, 9.639], [6.449, 4.743, 10.353], [7.728, 8.328, 12.102], [3.834, 7.716, 10.83], [8.875, 8.168, 7.609], [4.966, 9.235, 8.552], [0.256, 5.11, 7.928], [3.487, 6.113, 10.926], [10.319, 4.993, 11.123], [3.306, 9.262, 6.062], [1.038, 9.012, 10.389], [5.298, 0.035, 9.456], [8.444, 2.309, 6.115], [2.525, 6.541, 23.724], [2.567, 0.153, 19.999], [2.521, 1.292, 23.726], [0.682, 10.436, 18.144], [6.023, 8.981, 23.782], [3.302, 2.999, 16.827], [4.27, 1.332, 21.772], [7.598, 0.525, 18.031], [9.524, 5.17, 22.252], [4.273, 2.585, 23.356], [0.774, 7.834, 23.354], [7.93, 2.279, 16.327], [7.772, 7.834, 23.354], [7.523, 8.419, 18.131], [0.727, 6.778, 19.556], [9.402, 0.18, 20.0], [7.772, 1.334, 21.771], [0.774, 2.584, 23.355], [0.735, 1.46, 19.599], [2.524, 8.982, 23.786], [5.94, 7.925, 20.015], [0.775, 4.055, 21.966], [0.769, 1.333, 21.77], [2.524, 3.733, 23.784], [9.522, 6.538, 23.724], [7.77, 6.584, 21.769], [2.552, 5.409, 20.014], [2.587, 9.493, 18.139], [6.022, 6.541, 23.724], [9.524, 3.73, 23.777], [2.432, 7.964, 19.689], [2.526, 10.42, 22.257], [9.2, 9.686, 17.849], [6.023, 1.292, 23.726], [6.023, 5.17, 22.253], [9.674, 2.654, 20.057], [7.432, 5.864, 17.862], [7.76, 6.905, 19.6], [4.288, 1.538, 19.764], [7.773, 9.307, 21.966], [6.023, 10.421, 22.256], [9.524, 8.978, 23.777], [6.024, 3.732, 23.781], [7.874, 1.673, 19.726], [4.271, 6.582, 21.767], [0.582, 6.582, 14.949], [9.702, 7.998, 19.146], [0.76, 2.719, 17.914], [6.13, 5.404, 20.105], [4.273, 4.055, 21.967], [4.273, 7.832, 23.354], [2.581, 5.548, 16.309], [5.879, 2.756, 19.67], [7.774, 2.585, 23.355], [4.4, 1.358, 16.176], [6.212, 4.267, 18.338], [4.273, 9.305, 21.967], [2.662, 2.72, 19.613], [2.379, 4.206, 18.202], [4.225, 6.832, 19.661], [9.525, 10.42, 22.254], [0.777, 9.306, 21.968], [2.524, 5.17, 22.254], [7.773, 4.057, 21.965], [6.04, 0.249, 20.213], [2.619, 0.328, 16.449], [1.238, 3.14, 15.003], [9.44, 5.58, 20.115], [4.314, 8.201, 17.992], [9.524, 1.288, 23.727], [0.772, 6.581, 21.77], [8.011, 3.21, 18.298], [5.948, 9.458, 18.684], [1.461, 1.344, 12.183], [0.058, 4.646, 15.421], [1.482, 7.889, 17.244], [4.48, 0.366, 18.108], [4.422, 5.384, 18.103], [9.482, 0.886, 16.322], [8.898, 3.844, 15.801], [7.508, 7.389, 16.408], [7.387, 1.248, 14.656], [8.83, 5.42, 11.518], [9.706, 4.1, 18.715], [8.83, 10.278, 14.563], [4.379, 6.754, 16.555], [5.946, 2.752, 16.814], [0.314, 7.459, 13.195], [4.296, 0.918, 11.821], [8.046, 0.288, 11.32], [0.962, 1.44, 16.154], [4.403, 2.392, 14.421], [0.533, 0.001, 14.395], [5.621, 1.056, 13.344], [5.844, 7.327, 15.412], [0.658, 5.325, 18.125], [3.059, 3.855, 14.901], [4.969, 10.34, 14.869], [4.713, 8.453, 14.204]]}, "structure_after_r2SCAN": {"cell_angstrom": [10.5, 10.5, 29.0], "elements": "O O O O Si O O Si O O O Si O O Si O O Si O O O O O O O O O O Si O Si O Si O O Si O Si O O O O Si O Si O O Si O O Si Si Si O O Si O O O O O Si Si O Si Si O Si Si Si O O O O O O O O O O Hf Hf Hf Hf Hf O Hf O O Hf Hf O O O O O O O O Hf O O O Hf Hf O Hf O O Hf Hf O Hf O O Hf O O O O O O Hf O O Hf Hf Hf O O Hf Hf Hf O Hf O O O O O O O O O Sc O Mg O O O O O Mg O O Mg Sc Mg O Mg O Mg Sc O O Sc O O Sc O Sc", "tags": "010000101011000010001100101101100111011101101010101010001111111000110110212121212221211122121222221122121221111222212111122112112111222211111221111111111111111111111111111", "positions_angstrom": [[1.927, 1.31, 7.61], [6.781, 6.99, 11.653], [3.949, 4.829, 5.839], [0.362, 1.265, 5.49], [1.901, 1.433, 5.978], [4.692, 8.739, 5.355], [2.78, 7.745, 15.009], [2.369, 4.428, 5.969], [8.924, 8.135, 12.842], [0.579, 6.617, 7.413], [0.968, 5.908, 11.838], [1.576, 6.896, 15.71], [9.398, 4.539, 7.19], [5.057, 4.369, 8.04], [8.849, 8.543, 6.035], [2.846, 0.21, 5.463], [0.877, 9.172, 11.925], [0.757, 1.27, 8.727], [10.086, 7.746, 5.314], [2.122, 8.178, 5.834], [9.4, 0.449, 12.212], [3.096, 5.33, 13.388], [7.41, 8.107, 5.402], [7.438, 3.297, 8.416], [4.978, 2.558, 9.596], [5.612, 6.641, 6.649], [4.862, 7.94, 9.526], [2.388, 8.26, 10.009], [5.364, 5.053, 6.609], [10.419, 3.514, 11.762], [2.595, 5.261, 11.901], [6.166, 9.104, 7.473], [8.04, 3.655, 6.938], [2.468, 3.694, 11.462], [0.065, 5.041, 9.518], [8.793, 7.96, 9.205], [9.86, 1.13, 7.922], [0.406, 0.13, 12.634], [6.542, 1.55, 11.298], [0.951, 2.437, 9.761], [2.357, 2.89, 5.416], [8.013, 8.942, 10.325], [7.45, 5.857, 10.711], [6.804, 4.389, 6.128], [1.24, 2.662, 11.339], [1.598, 4.3, 7.425], [4.054, 8.216, 12.117], [5.981, 8.136, 6.166], [6.856, 9.608, 12.577], [1.528, 5.65, 5.214], [5.164, 1.228, 10.49], [9.491, 1.085, 6.335], [6.006, 3.692, 9.146], [8.904, 10.156, 5.883], [3.611, 9.394, 7.661], [0.962, 7.053, 5.896], [8.597, 8.771, 15.697], [10.296, 7.966, 9.817], [8.01, 6.547, 9.341], [0.836, 10.377, 9.567], [6.434, 4.674, 10.376], [7.62, 8.35, 11.956], [3.743, 7.638, 10.682], [8.875, 8.168, 7.609], [4.966, 9.235, 8.552], [0.256, 5.11, 7.928], [3.448, 6.031, 10.775], [10.291, 4.981, 11.104], [3.306, 9.262, 6.062], [0.999, 8.956, 10.284], [5.357, 0.03, 9.402], [8.444, 2.309, 6.115], [2.284, 6.452, 23.373], [2.329, 0.063, 19.662], [2.28, 1.203, 23.376], [0.453, 10.351, 17.808], [5.782, 8.892, 23.431], [3.084, 2.917, 16.558], [4.029, 1.242, 21.421], [7.326, 0.433, 17.697], [9.282, 5.081, 21.901], [4.032, 2.496, 23.005], [0.533, 7.744, 23.003], [7.708, 2.219, 16.0], [7.531, 7.745, 23.003], [7.301, 8.331, 17.816], [0.495, 6.71, 19.187], [9.143, 0.088, 19.634], [7.531, 1.245, 21.42], [0.532, 2.494, 23.004], [0.482, 1.376, 19.271], [2.283, 8.893, 23.435], [5.7, 7.836, 19.676], [0.534, 3.966, 21.615], [0.528, 1.244, 21.419], [2.282, 3.644, 23.433], [9.281, 6.449, 23.373], [7.529, 6.495, 21.418], [2.304, 5.326, 19.654], [2.35, 9.41, 17.853], [5.78, 6.452, 23.373], [9.282, 3.64, 23.426], [2.211, 7.886, 19.402], [2.284, 10.331, 21.906], [8.954, 9.617, 17.554], [5.782, 1.203, 23.376], [5.782, 5.081, 21.902], [9.422, 2.553, 19.735], [7.21, 5.779, 17.519], [7.532, 6.814, 19.268], [4.044, 1.468, 19.436], [7.532, 9.218, 21.615], [5.782, 10.332, 21.906], [9.283, 8.889, 23.426], [5.783, 3.643, 23.43], [7.604, 1.584, 19.382], [4.03, 6.493, 21.416], [0.335, 6.474, 14.741], [9.46, 7.926, 18.848], [0.515, 2.632, 17.597], [5.92, 5.311, 19.762], [4.032, 3.966, 21.616], [4.032, 7.743, 23.003], [2.355, 5.462, 16.06], [5.63, 2.674, 19.32], [7.532, 2.496, 23.004], [4.169, 1.272, 15.926], [5.984, 4.19, 17.998], [4.032, 9.216, 21.616], [2.405, 2.625, 19.303], [2.118, 4.118, 17.901], [3.989, 6.751, 19.33], [9.284, 10.331, 21.904], [0.536, 9.217, 21.617], [2.282, 5.081, 21.903], [7.532, 3.968, 21.614], [5.798, 0.167, 19.869], [2.392, 0.242, 16.15], [1.032, 3.067, 14.731], [9.208, 5.498, 19.766], [4.063, 8.109, 17.662], [9.282, 1.199, 23.376], [0.531, 6.492, 21.419], [7.783, 3.127, 17.967], [5.71, 9.361, 18.343], [1.409, 1.302, 12.151], [-0.184, 4.546, 15.155], [1.197, 7.747, 17.054], [4.234, 0.266, 17.806], [4.204, 5.286, 17.785], [9.238, 0.818, 16.039], [8.625, 3.789, 15.433], [7.297, 7.288, 16.099], [7.218, 1.187, 14.332], [8.812, 5.441, 11.503], [9.464, 4.01, 18.412], [8.629, 10.171, 14.273], [4.146, 6.631, 16.263], [5.723, 2.673, 16.484], [0.206, 7.492, 13.073], [4.139, 0.867, 11.633], [7.902, 0.321, 11.123], [0.723, 1.339, 15.884], [4.175, 2.299, 14.167], [0.324, -0.127, 14.207], [5.469, 1.01, 13.181], [5.607, 7.246, 15.151], [0.395, 5.224, 17.767], [2.862, 3.762, 14.661], [4.812, 10.26, 14.675], [4.446, 8.395, 14.048]]}, "run_times": ["melt and quench of 2 cells with the learned potential PET-MAD, 64 runs (171 atoms): 2,186 to 6,576 s each on 4 vCPUs (AMD EPYC, Intel Xeon).", "r²SCAN relaxation, 127 runs (171 atoms): 106 to 808 s each on 16 vCPUs (AMD EPYC, Intel Xeon).", "HSE06 single point, 4 runs (171 atoms): 643 to 748 s each on 16 vCPUs (AMD EPYC)."]}